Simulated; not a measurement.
{"property": "adsorption energy", "adsorbate": "Al2Cl6", "adsorbate_name": "aluminium trichloride dimer", "adsorbate_formula": "Al2Cl6", "surface": "α-cristobalite SiO₂(101) with 4.9 single silanols per nm²", "series": ["Adsorption of Al2Cl6 on the metals, nitrides and oxides that meet in selective deposition, changing the surface"], "definition": "The energy of the slab with one adsorbate, less those of the relaxed clean slab and the free adsorbate, so that a negative one means binding. It has no zero-point, thermal or spin–orbit term.", "method": "Plane-wave PAW DFT, with a dipole correction and Gaussian smearing of 0.01 eV, extrapolated to none. r²SCAN+rVV10 relaxed the slabs at a cutoff of 570 eV with the Γ point. rev-vdW-DF2, RPBE-D3, HSE06-D3 and ωB97M-V are self-consistent single points on those structures, at 510 eV (570 for ωB97M-V). D3 is the dftd3 library's, with zero damping for RPBE and Becke–Johnson damping for HSE06. The free adsorbate is in a box, at Γ. The DFT code's cutoffs are the middle of a smooth edge, and its single points have its search for lower electronic states. The slab's runs have no spin, and that with the adsorbate was tested for a magnetic state.", "slab": "The slab was cut from the bulk crystal, with two sheets of tetrahedra. Its lowest layers are held at the bulk's places, and their cut bonds are capped with H. Its top was annealed with the learned potential PET-MAD-S 1.6, and r²SCAN+rVV10 then chose among several forms. Its cell has 64 O, 32 Si and 16 H, and one adsorbate on one side, which is 0.61 per nm².", "search": "The learned potential PET-MAD with D3 and another learned potential proposed poses from 240 starts and 48 further moves. DFT took a few steps in 13 trials, and went on to relax 7. The search was for the whole molecule, and didn't look for its reactions, whose products may lie much lower. Starts were put in contact, so a barrier may lie between the gas and a structure here.", "known_errors": "Against 14 measured energies of small molecules on hydroxylated silica, r²SCAN+rVV10 failed our check. It missed them by 0.51 eV on average (95% of their mean), mostly binding too strongly, and changes between like cases by 0.30 eV (326%). The other methods' errors in the energies were 83% in rev-vdW-DF2, 78% in RPBE-D3, 101% in HSE06-D3 and 93% in ωB97M-V. All but one of those cases set a powder against the best site of a small patch of glass, which has deep hollows and strained Si. They leave out additions across a Si–O bond, by a rule made after the first results. On quartz, the one crystal, r²SCAN+rVV10's error was 5%. None of those adsorbates had Al or Cl. In 76 adsorptions of molecules on silicon and, less often, its oxide and nitride, mostly weak ones, the mean differences from our values corrected to CCSD(T) were 8% (0.05 eV) for r²SCAN+rVV10, 10% for rev-vdW-DF2, 12% for ωB97M-V, 15% for RPBE-D3 and 17% for HSE06-D3. In 70 random cases, two searches that were at least as thorough as this one differed by over 0.05 eV in five (by up to 1.2 eV, or about 50%), and in a sixth only one of them found a minimum with the molecule whole. So a lower structure is missed in a few per cent or more. In 25 cases, 1.3 to 2 times the area moved the energy by 0.02 eV on average (1%), and 0.19 at most. In 27 cases on nine crystalline faces, a slab half as thick again moved it by 0.01 eV on average (1%) and 0.08 at most, but on rutile TiO₂(110) the thickness moved it by up to 0.3 eV (12%).", "doubts": ["Some of these results are doubtful; see the notes after them."], "adsorption_energy_eV": {"r²SCAN+rVV10": -1.37, "rev-vdW-DF2": -1.2, "RPBE-D3": -1.1, "HSE06-D3": -1.5, "ωB97M-V": -1.4}, "agreement": "The 5 functionals agree on the sign. They span 0.40 eV, or 29% of r²SCAN+rVV10's value.", "lower_product_from_another_start": {"about": "So in r²SCAN+rVV10 the whole adsorbate is at best metastable. The barrier to this wasn't calculated and may be high, and other products may lie lower.", "binding": "It is split into 2 × AlCl3 (bonded to the surface's O). Within the adsorbate 2 Al–Cl bonds opened.", "energy_from_the_same_zero_eV": {"r²SCAN+rVV10": -1.9, "rev-vdW-DF2": -1.67, "RPBE-D3": -1.49, "HSE06-D3": -2.05, "ωB97M-V": -1.93}}, "in_r²SCAN+rVV10": {"geometry": {"about": "A bond here is a distance within 0.4 Å of the sum of two covalent radii, or 0.3 Å with H.", "binding": "1 of its Al is bonded to 1 O of the surface. It accepts 2 hydrogen bonds. Within the adsorbate 1 Al–Cl bond opened.", "bonds_to_the_surface": {"adsorbate Al (which had bonds to 4 Cl) to surface O (which had bonds to 1 H and 1 Si)": {"ang": [1.86], "bond_index_ICOBI": [0.42]}}, "hydrogen_bonds_ang": [{"surface O–H···Cl": 2.2}, {"surface O–H···Cl": 2.29}], "height_of_its_lowest_Cl_over_the_outermost_O_ang": 0.75, "its_most_changed_bonds_free_and_adsorbed_ang": {"Al–Cl": [[2.264, 3.848], [2.264, 2.087], [2.073, 2.142], [2.264, 2.31]]}, "largest_move_in_the_slab_but_for_H_ang": {"O": 0.59}, "shortest_distance_to_its_periodic_images_ang": 6.94}, "parts_of_the_energy_eV": {"straining_the_slab": 0.71, "straining_the_adsorbate": 1.58, "joining_the_two_in_those_shapes": -3.66}, "rVV10's_term_within_the_whole_eV": -0.43, "bader_charges_e": {"net_on_the_adsorbate's_atoms": 0.04, "at_its_closest_bonds_before_and_after": {"adsorbate Al (which had bonds to 4 Cl)": [2.47, 2.5], "surface O (which had bonds to 1 H and 1 Si)": [-1.45, -1.54]}}, "dipole_of_the_free_adsorbate_debye": 0.0, "shift_of_the_vacuum_level_on_adsorption_eV": 0.64, "other_relaxed_structures": [{"binding": "1 of its Al is bonded to 1 O of the surface. It accepts 2 hydrogen bonds. Within the adsorbate 1 Al–Cl bond opened.", "closest_bonds": ["adsorbate Al (which had bonds to 4 Cl) to surface O (which had bonds to 1 H and 1 Si), 1.83 Å"], "energy_from_the_same_zero_eV": -1.31}], "structure": {"about": "In Å, from the slab's nearest atom, with z along the outward normal.", "cell_ang": [[12.857, 0.0, 0.0], [-2.052, 12.692, 0.0], [0.0, 0.0, 29.0]], "adsorbate": ["Al 0.93 0.44 1.55", "Cl 0.71 -1.27 2.72", "Cl 0.25 2.34 2.05", "Cl 3.05 0.53 0.83", "Al 4.52 0.12 2.56", "Cl 6.32 0.96 1.76", "Cl 4.69 -1.99 2.73", "Cl 3.66 1.13 4.17"], "nearest_atoms_of_the_slab": ["O 0.00 0.00 0.00", "H 3.74 -2.71 0.89", "H 5.64 2.66 0.39", "H -0.19 -0.96 -0.08", "H 8.28 -0.10 0.36", "O 1.19 1.85 -1.36", "O 3.26 -2.96 0.08", "Si -0.06 0.85 -1.48", "O 5.29 3.18 -0.36", "H 0.73 -3.23 0.14", "O 4.84 -1.26 -1.29", "O 2.26 -1.44 -1.77", "O 3.67 2.03 -2.19", "O 8.98 -0.03 -0.29", "Si 3.58 -2.27 -1.34", "O 6.03 1.06 -1.84", "O -0.04 -3.02 -0.41", "O 8.74 3.49 0.15", "H 9.41 2.94 0.57", "Si 5.19 2.44 -1.80"]}}, "orbital_levels_from_the_vacuum_eV": {"about": "A thin slab's edges differ from a thick crystal's, and may be those of either face. An empty level within 1.2 eV of the vacuum is left out.", "r²SCAN+rVV10": {"clean_slab_over_the_whole_zone": {"highest_filled": -8.31, "lowest_empty": -1.59}, "free_adsorbate": {"highest_filled": -8.36, "lowest_empty": -1.45}, "with_the_adsorbate_on_the_mesh": {"highest_filled": -8.39, "lowest_empty": -2.23, "shares_of_those_on_the_adsorbate": [0.98, 0.16]}}, "HSE06": {"clean_slab_over_the_whole_zone": {"highest_filled": -9.17, "lowest_empty": -1.4}, "free_adsorbate": {"highest_filled": -9.04, "lowest_empty": -1.54}, "with_the_adsorbate_on_the_mesh": {"highest_filled": -9.04, "lowest_empty": -2.04, "shares_of_those_on_the_adsorbate": [0.98, 0.25]}}}, "notes_on_the_results": {"doubts": ["It counts as whole, but has 1 Al–Cl bond stretched by over 18%, and so has gone part of the way to a reaction."]}, "runs_below": "They are those on the slab with its adsorbate, and any that ran out of memory. The references' had like inputs, and are left out with their warnings. The first steps were stopped after six on purpose, which the DFT code can call a failure.", "run_times": ["relaxations with a learned potential, and not DFT (120 atoms): 46 s on one shared H100.", "search for poses with the learned potential PET-MAD-S 1.6.0 and D3 (120 atoms): 1,457 s on 16 vCPUs (AMD EPYC).", "r²SCAN+rVV10 first steps from several poses in the DFT code, 4 runs (120 atoms): 132 to 269 s each on 8 vCPUs (AMD EPYC).", "r²SCAN+rVV10 relaxation, 6 runs (120 atoms): 48 to 486 s each on 8 vCPUs (AMD EPYC, Intel Xeon).", "r²SCAN+rVV10 single point, 3 runs (120 atoms): 158 to 279 s each on 8 vCPUs (AMD EPYC, Intel Xeon).", "rev-vdW-DF2 and RPBE single points, 2 runs (120 atoms): 44 to 48 s each on 8 vCPUs (AMD EPYC).", "HSE06 single point, 2 runs (120 atoms): 16 to 17 s each on one H200.", "ωB97M-V single point, 2 runs (120 atoms): 21 to 25 s each on one H200."]}